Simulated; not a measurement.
{"formula": "ScHf2Ru3", "space_group": "P-3m1", "property": "optical response and colour of a metal", "method": {"name": "r²SCAN", "program": "dft", "known_error": "In our tests on 21 metals, its reflectance near 633 nm missed the measured one by 4 percentage points in the median, but by 19 to 28 in copper, TiN and AuAl₂, and in an earlier test by 38 in VN."}, "notes": ["The spectrum is that of independent particles, without local fields or spin–orbit coupling. The free electrons' damping isn't calculated, but taken as 0.1 eV. The transitions between bands are smeared by 0.1 eV, and their lifetimes, which would smooth peaks and dips, are left out.", "A reflectance is a flat surface's at normal incidence, and the colour is that of its mirror reflection in daylight. They and ε are means over polarisations. The film is free-standing and has that mean ε, and the sunlight is AM1.5G. The sphere is far smaller than the wavelength, and a value for a range is a mean over photon energy. The dip is the lowest clear local minimum from 390 to 750 nm, and its place is only rough.", "The lowest plasmon is taken as the first energy at which ε₁ rises through zero with an ε₂ under 2, or under 5 if that zero is sharp. The strongest peak of energy loss can lie far higher. Over 8 eV ε₁ often grazes zero, so the plasmon can be many eV wide, and another zero could have counted. Its energy hasn't been tested against measurement."], "values": {"unscreened_plasma_energy_of_free_electrons_eV": 5.39, "polarisation_of_plasmon_and_onset": "none, as they are those of the mean ε", "lowest_plasmon_eV": 12.21, "interband_onset_eV": null, "reflectance_percent": {"450 nm": 44, "550 nm": 48, "633 nm": 53, "650 nm": 54}, "permittivity_at_633_nm": {"ε1": 3.2, "ε2": 21}, "dip_in_reflectance": {"wavelength_nm": 450, "reflectance_percent": 44}, "interband_ε2": {"0.5 eV": 16, "0.75 eV": 11, "1 eV": 5.3, "1.25 eV": 7.9, "1.5 eV": 20, "2 eV": 20, "3 eV": 16, "5 eV": 16}, "colour_CIELAB": {"L*": 75, "a*": 2, "b*": 5, "C*": 5}, "sunlight_absorbed_by_an_opaque_piece_percent": 47, "daylight_through_a_10_nm_film_percent": 25, "width_of_hyperbolic_range_eV": 0.0, "absorption_of_a_small_sphere_in_water_um2_per_um3": {"400 to 700 nm": 12, "700 to 1350 nm": 6.0}, "mean_interband_ε2_from_800_to_2500_nm": 11}, "structure": {"cell": {"a": 4.549, "c": 11.14}, "sites": [["Sc", "2d", "1/3", "2/3", 0.1653], ["Hf", "1a", 0, 0, 0], ["Hf", "1b", 0, 0, 0.5], ["Hf", "2d", "1/3", "2/3", 0.6699], ["Ru", "2c", 0, 0, 0.2523], ["Ru", "2d", "1/3", "2/3", 0.4187], ["Ru", "2d", "1/3", "2/3", 0.9165]], "relaxed_in": "r²SCAN", "starting_structure": "a guess, made by putting other elements into another crystal's structure, and relaxing or resizing it with learned potentials"}, "ground_state": {"method": "r²SCAN", "program": "dft", "energy_above_hull_meV_per_atom": 0, "magnetic_order": "none"}, "notes_on_the_results": {"notes": ["The mean ε₁ first rises through zero at 1.09 eV, but with an ε₂ of 7.9 that is too damped to count as a plasmon. The lowest zero that is sharp, or has little loss, is the plasmon at 12.21 eV.", "Up to 8 eV, the mean ε₂ of the transitions between bands has local peaks of 30 at 1.7 eV and 22 at 4.0 eV. It is already over 1 at 0.3 eV, the lowest energy that is looked at, so no onset is given. A clear window, in which it stays under 1 just above the plasmon, is looked for only where the plasmon lies under 5 eV.", "Between 0.5 and 5 eV, a small sphere of it in water absorbs with its most prominent peak at 1.05 eV, where its cross-section for each volume is 14 μm² per μm³ and ε is −2.9 + 7.7i. By 5 eV that cross-section has risen further, to 34. The sphere's plasmon needs ε₁ near −3.5 and a small ε₂."]}, "run_times": {"this_property": ["r²SCAN single point with independent-particle optics (12 atoms, 400 k-points, 232 bands, k·p interpolation between the k-points): 2.5 min on 4 vCPUs (AMD EPYC)."]}}